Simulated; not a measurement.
{"formula": "Hf2Se3S", "space_group": "P-3m1", "property": "one free layer's structure and bands, and the energy to peel it off the crystal", "method": {"name": "r²SCAN+rVV10, with HSE06 for the gap that is marked so", "program": "dft", "known_error": "In our tests its exfoliation energies lay within the wide scatter of measurements for three crystals and 35% under the one measurement for a fourth, the gaps of 11 monolayers were on average a fifth narrower than tunnelling spectra give on a substrate (which itself narrows them), and the ionisation energies of three dichalcogenides were within 0.15 eV of the usual values on a substrate, so that with the narrow gaps their affinities came out 0.4 to 0.6 eV too large, while wide-gap BN's ionisation energy was 1.5 eV too small. Those tests were all without HSE06."}, "notes": ["The layer's other figures leave out spin–orbit coupling.", "The shortest contact between the crystal's layers is Se–Se.", "The layer was relaxed with about 14 Å of vacuum between its images, keeping its symmetry, and wasn't tested for distortions or unstable vibrations. Its cell is converged to about 0.3% by its stress, with any steps made between relaxations in fixed cells.", "The space group and the ground state are the bulk crystal's, as are the sizes of the errors in the later notes, though their warnings about the method hold for the layer too.", "The remaining notes are on the crystal's structure and ground state.", "With spin–orbit coupling a gap in r²SCAN+rVV10 is usually too narrow, so it needn't be nearer the real one than the gap without."], "caution": "Some of these results are doubtful; see the notes after them.", "structure": {"free_layer": {"layer_group_in_its_standard_setting": "p-3m1", "cell": {"a": 7.438, "b": 7.438, "gamma": 120.0}, "columns": ["element", "x", "y", "height_Å"], "atoms": [["Hf", 0.0, 0.0, 0.0], ["Hf", 0.0, 0.5, 0.0], ["Hf", 0.5, 0.0, 0.0], ["Hf", 0.5, 0.5, 0.0], ["Se", 0.3325, 0.1662, -1.581], ["Se", 0.8338, 0.1662, -1.581], ["Se", 0.8338, 0.6675, -1.581], ["Se", 0.1662, 0.3325, 1.581], ["Se", 0.1662, 0.8338, 1.581], ["Se", 0.6675, 0.8338, 1.581], ["S", 0.3333, 0.6667, -1.374], ["S", 0.6667, 0.3333, 1.374]], "relaxed_in": "r²SCAN+rVV10"}, "bulk_crystal": {"cell": {"a": 7.438, "c": 6.157}, "sites": [["Hf", "1a", 0, 0, 0], ["Hf", "3e", 0.5, 0, 0], ["Se", "6i", 0.1664, 0.8336, 0.2564], ["S", "2d", "1/3", "2/3", 0.7757]], "relaxed_in": "r²SCAN+rVV10", "starting_structure": "a calculated one from the Alexandria database"}}, "values": {"exfoliation_energy_meV_per_Å2": 18.3, "exfoliation_energy_meV_per_atom": 73, "layer_band_gap_eV": 0.99, "layer_gap_is_direct": true, "layer_valence_top_at": "Γ", "layer_conduction_bottom_at": "Γ", "layer_band_gap_hse06_eV": 1.38, "layer_band_gap_with_spin_orbit_eV": 0.83, "layer_ionisation_energy_eV": 6.02, "layer_electron_affinity_eV": 5.03, "layer_magnetic_order": "none", "layer_thickness_between_outermost_nuclei_Å": 3.16, "layer_strain_when_freed_percent": 0.0, "layer_spacing_in_the_crystal_Å": 6.16, "shortest_contact_between_layers_Å": 3.69}, "ground_state": {"method": "r²SCAN+rVV10", "program": "dft", "energy_above_hull_meV_per_atom": 3, "magnetic_order": "none"}, "notes_on_the_results": {"notes": ["Where the edges lie is less sure than the gap, since other valleys may come close.", "In HSE06, by the DFT code, at the same positions and without spin–orbit coupling, the layer's gap is 1.38 eV, direct or nearly so. The crystal's gap in HSE06 is 1.23 eV.", "In the DFT code's r²SCAN+rVV10, the layer's gap is 0.83 eV with spin–orbit coupling and 0.99 eV without.", "The remaining notes are on the crystal's structure and ground state.", "At its size, the gap in r²SCAN+rVV10 is typically 20 to 40% too narrow, by our tests, and can be under half the real one."]}, "run_times": {"this_property": ["r²SCAN+rVV10 single point, 7 runs (12 atoms): from 16 s (36 k-points, cell with vacuum) to 34 s (150 k-points) on 4 vCPUs (AMD EPYC), summing to 2.6 min.", "r²SCAN+rVV10 single point, 4 runs (12 atoms, 150 k-points): 10 to 14 s each on 16 vCPUs (AMD EPYC), summing to 47 s.", "r²SCAN+rVV10 relaxation in a fixed cell, 2 runs (12 atoms, 25 k-points, cell with vacuum, 4 steps): 11 s each on 16 vCPUs (AMD EPYC).", "r²SCAN+rVV10 single point with band energies, 3 runs (12 atoms, 25 k-points, cell with vacuum): from 13 s (bands at 16 k-points) to 23 s (bands at 46 k-points) on 16 vCPUs (AMD EPYC), summing to 56 s.", "r²SCAN+rVV10 single point with band energies (12 atoms, 25 k-points, bands at 8 k-points, cell with vacuum): 21 s on 4 vCPUs (AMD EPYC).", "HSE06 single point with band energies (12 atoms, 36 k-points, bands at 1 k-point, cell with vacuum): 38 s on 32 vCPUs (AMD EPYC).", "HSE06 single point with band energies (12 atoms, 80 k-points, bands at 1 k-point): 58 s on 16 vCPUs (AMD EPYC).", "r²SCAN+rVV10+SOC single point with band energies, 2 runs (12 atoms, 36 k-points, cell with vacuum): 29 s (bands at 9 k-points) and 32 s (with a search for the band edges over many further k-points) on 16 vCPUs (AMD EPYC).", "Together these used 97 vCPU-minutes."]}}